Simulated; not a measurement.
{"formula": "Ca2Pd3Sn4", "space_group": "Cmce", "property": "plasma frequency and Fermi velocity", "method": {"name": "r²SCAN", "program": "The DFT code and BoltzTraP2 26.3.1", "known_error": "In our tests on 28 metals, its plasma frequencies missed the measured ones by 13% in the median and were mostly too high, most of all in the magnets Fe and FeSn, at 1.7 and 2.6 times the measured."}, "notes": ["BoltzTraP2 interpolated the bands from 4584 irreducible k-points. The sums over the Fermi surface are at 300 K, without spin–orbit coupling. The plasma frequency is Drude's, unscreened. All electrons are taken to have one mean free path λ, which isn't calculated. Correlations that make electrons heavier are left out."], "structure": {"cell": {"a": 6.157, "b": 15.956, "c": 8.024}, "sites": [["Ca", "8f", 0, 0.1095, 0.4018], ["Pd", "4a", 0, 0, 0], ["Pd", "8e", 0.25, 0.2674, 0.25], ["Sn", "8e", 0.25, 0.4375, 0.25], ["Sn", "8f", 0, 0.1829, 0.019]], "relaxed_in": "r²SCAN", "starting_structure": "a calculated one from the Alexandria database"}, "values": {"plasma_frequency_eV": 3.56, "rms_fermi_velocity_1e5_m_per_s": 5.1, "resistivity_times_mean_free_path_1e-16_ohm_m2": 21.3, "lowest_plasma_frequency_eV": 3.1, "highest_plasma_frequency_eV": 4.32, "resistivity_times_mean_free_path_along_best_axis_1e-16_ohm_m2": 15.0, "resistivity_times_mean_free_path_along_worst_axis_1e-16_ohm_m2": 27.5}, "ground_state": {"method": "r²SCAN", "program": "dft", "energy_above_hull_meV_per_atom": 45, "magnetic_order": "none"}, "notes_on_the_results": {"notes": ["The plasma frequency is 4.32 eV along a, 3.12 along c and 3.10 along b, with a root mean square of 3.56. On their own k-mesh, these sums have 0.41 states per eV and atom at the Fermi level.", "The resistivity times λ is 15.0 × 10⁻¹⁶ Ω m² along a, 26.2 along c and 27.5 along b, with a harmonic mean of 21.3."]}, "run_times": {"this_property": ["r²SCAN single point with band energies, 17 runs (18 atoms, 120 k-points): from 20 s (bands at 45 k-points) to 2.8 min (bands at 764 k-points) on 16 vCPUs (Intel Xeon), summing to 26 min.", "BoltzTraP2, band interpolation and Boltzmann transport, 5 runs (18 atoms, 8 bands): from 2 s (45 irreducible k-points) to 21 s (1,717 irreducible k-points) on 4 vCPUs (AMD EPYC), summing to 36 s.", "BoltzTraP2, band interpolation and Boltzmann transport (18 atoms, 8 bands, 4,584 irreducible k-points): 81 s on 32 vCPUs (AMD EPYC).", "Together these used 7.6 vCPU-hours."]}}